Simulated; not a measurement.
{"material": "amorphous SiO₂/largely crystalline HfO₂ with an oxide layer of 75% Mo and 25% Ge", "family": "dipole layers between amorphous silica and largely crystalline hafnia", "design": {"dopant": "Ge", "codopant": "Mo", "share": 75}, "added_cations_1e14_per_cm2": {"Ge": 1.81, "Mo": 5.44}, "method": "Learned potentials made this structure. NEP89 quenched the two films, and PET-MAD relaxed them, and then, with every mass set to 25 u, melted the middle of the stack at 5000 K, held it at 3200 K for 4.5 ps, cooled it to 1400 K in 9 ps and then to 100 K, and relaxed it. r²SCAN at 500 eV (PAW, Γ point, dipole correction) then relaxed it for up to 12 steps, towards 0.12 eV/Å. Atoms tagged 0 stayed where the potentials put them, and those tagged 2 moved as one body. The undoped stacks' and crystalline oxides' values were calculated beforehand in the DFT code, with the same PAW files. A threshold shift is the vacuum step of a blank, which is the same stack with a layer of HfO₂, less this stack's.", "check_against_measurements": "This method missed its check: for six elements, differences between mean shifts were 0.32 V off, where 0.25 was allowed and predicting no change gives 0.44. That supports a large change's direction, and not its size. The other quantities are unchecked. No measured shift was compared for Ge. No measured shift was compared for Mo.", "limits": "There is no silicon channel, gate metal or fixed charge, and the layer was put at the interface by hand. The potentials have no explicit long-range electrostatics. PET-MAD's energies favour large dipoles more than r²SCAN's do, so it probably exaggerates differences between layers. The slab's free faces can set its gap. The melt's height is fixed by an assumed volume for each oxide, which the added thickness mostly repeats.", "note": "This is one small glass. Its step scatters from glass to glass by 0.6 to 1.2 V, depending on the layer, so only the mean of many is a prediction. A state's shares are as the DFT code divides it among the atoms, and another division would give other shares.", "zero_of_the_shifts": "The blank only adds HfO₂ to HfO₂, which should shift nothing, yet its vacuum step lies 0.26 ± 0.05 V from that of the stack with no layer, for an unknown cause. So the zero of these shifts is unsure by about that much, and those from the blank were mostly more negative than the measured ones. This layer's mean shift is negative from the blank and positive from the stack with no layer, so the calculation doesn't show which way it moves a threshold.", "threshold_shift_of_all_cells_V": {"mean": -0.179, "standard_error": 0.084, "cells": 123, "mean_from_the_stack_with_no_layer": 0.086}, "r2SCAN": {"vacuum_step_hafnia_less_silica_eV": -0.989, "slab_gap_eV": 2.193, "highest_filled_state_shares": {"O": 0.96, "Si": 0.03, "Hf": 0.01, "Mo": 0.01, "Ge": 0.0}, "lowest_empty_state_shares": {"O": 0.4, "Si": 0.0, "Hf": 0.02, "Mo": 0.58, "Ge": 0.0}, "threshold_shift_V": 0.535, "largest_force_left_eV_per_angstrom": 0.072, "dopants": {"Ge": {"effective_coordination_number": 3.99, "oxygen_bond_angstrom": 1.736, "share_of_its_oxygens_on_Si": 0.88, "share_of_its_oxygens_on_Hf": 0.12}, "Mo": {"effective_coordination_number": 3.85, "oxygen_bond_angstrom": 1.783, "share_of_its_oxygens_on_Si": 0.13, "share_of_its_oxygens_on_Hf": 0.52}}, "Si_O_Si_bridges": 43, "oxygens_on_one_Si": 11, "O_O_bonds": 0}, "structure_from_the_learned_potentials": {"cell_angstrom": [10.5, 10.5, 31.0], "elements": "O O Si Si Si O O O Si O O Si O O Si O Si O Si Si O O O O O Si O Si O O O O Si O Si Si O O Si O O O O Si O O O O O O Si O O Si O O O O O O Si O Si O Si Si O O O Si Si O O O O O O O Hf O O Hf O Hf O Hf Hf O Hf O Hf Hf O O Hf O O O Hf O O O O O O Hf O O Hf O O Hf O O Hf O Hf O Hf O Hf Hf Hf O Hf O Hf O O O Hf O O O O O O O O O Hf O O Hf Mo O Mo O Ge O Ge O O O Mo O O O O O O O O Mo O O Mo O Mo O O O O O", "tags": "111000111001100110111010000111100000001000100111101011110011111010111000221111211121221112211211222122211221112111112111122122111212121122111112111111111111111111111111111111", "positions_angstrom": [[2.641, 10.409, 13.033], [10.327, 1.4, 9.175], [0.742, 5.858, 11.387], [5.177, 0.056, 7.101], [10.236, 8.836, 7.486], [8.065, 0.122, 8.8], [3.035, 3.314, 12.8], [1.369, 0.043, 10.663], [5.934, 0.646, 12.604], [1.141, 4.42, 7.88], [4.697, 5.555, 5.92], [1.669, 3.015, 11.934], [9.574, 4.016, 16.09], [2.021, 5.082, 5.515], [1.091, 3.98, 6.314], [2.947, 8.556, 11.083], [2.728, 10.11, 11.441], [6.965, 6.523, 7.063], [9.449, 0.106, 9.677], [4.716, 4.009, 9.458], [1.172, 6.16, 9.836], [5.476, 10.496, 8.664], [8.106, 6.801, 9.479], [4.266, 1.364, 6.701], [8.49, 2.088, 7.071], [3.159, 6.142, 6.046], [2.283, 10.496, 5.73], [5.101, 0.978, 9.881], [0.704, 4.293, 11.797], [1.971, 2.576, 10.403], [5.528, 4.286, 10.818], [9.384, 10.019, 6.69], [2.674, 8.983, 6.244], [4.204, 9.258, 6.821], [2.622, 1.268, 6.714], [8.585, 3.684, 6.727], [8.774, 4.814, 7.907], [2.877, 6.382, 7.633], [1.376, 1.298, 9.621], [6.706, 0.15, 6.494], [2.934, 7.616, 5.362], [1.292, 8.655, 7.075], [9.934, 9.964, 13.411], [8.154, 0.487, 7.222], [1.854, 2.555, 6.135], [9.246, 0.541, 11.263], [3.25, 4.673, 9.506], [7.362, 0.266, 13.247], [5.423, 4.622, 13.297], [9.471, 7.399, 7.294], [4.455, 3.304, 13.592], [7.084, 4.106, 6.136], [7.218, 6.037, 11.862], [9.965, 0.951, 12.709], [6.224, 1.013, 11.043], [3.78, 0.524, 10.65], [10.009, 3.853, 5.881], [5.543, 4.683, 8.284], [4.972, 9.879, 12.828], [9.765, 6.45, 11.565], [8.314, 6.941, 11.072], [7.332, 2.411, 15.593], [3.772, 9.688, 14.077], [2.164, 1.002, 8.273], [5.733, 5.44, 11.909], [2.068, 5.464, 8.696], [0.821, 1.804, 12.571], [4.768, 2.424, 9.256], [5.259, 1.949, 13.336], [8.352, 6.4, 7.926], [6.032, 5.204, 6.81], [10.206, 9.215, 9.067], [9.341, 3.195, 23.994], [1.835, 10.056, 23.375], [9.963, 1.634, 22.106], [5.031, 3.779, 20.71], [5.664, 8.428, 17.696], [4.88, 6.64, 19.852], [3.278, 8.456, 23.823], [2.194, 6.679, 19.841], [7.661, 4.339, 21.908], [6.381, 8.508, 15.646], [9.92, 8.54, 25.638], [5.858, 3.594, 22.514], [1.866, 1.461, 25.3], [3.047, 1.42, 23.637], [0.535, 10.439, 21.691], [4.969, 5.611, 22.718], [3.501, 8.452, 19.924], [4.095, 3.238, 23.789], [8.652, 1.277, 23.789], [0.806, 3.253, 21.452], [3.019, 7.926, 21.88], [6.776, 4.612, 24.534], [5.869, 10.294, 22.639], [5.319, 1.469, 17.218], [9.732, 6.89, 23.752], [7.178, 7.603, 25.565], [5.903, 6.476, 24.613], [1.973, 1.525, 21.805], [9.846, 10.031, 23.498], [1.47, 3.412, 23.5], [1.947, 8.508, 25.453], [6.802, 1.768, 22.866], [2.154, 10.011, 20.33], [0.592, 6.782, 25.213], [1.689, 6.672, 23.515], [10.07, 3.456, 19.924], [5.885, 7.214, 21.667], [2.403, 4.922, 21.724], [1.858, 4.887, 25.523], [3.214, 1.235, 20.107], [7.75, 7.082, 16.649], [2.242, 6.461, 15.79], [8.91, 8.292, 20.61], [9.204, 1.502, 17.207], [8.686, 5.1, 23.754], [7.414, 6.708, 20.449], [8.834, 4.9, 20.288], [4.968, 9.79, 15.256], [1.07, 6.642, 21.521], [2.989, 5.032, 23.814], [0.478, 3.244, 25.194], [0.176, 9.74, 17.152], [8.348, 8.399, 24.16], [9.862, 1.279, 25.482], [8.935, 10.214, 18.136], [10.24, 4.966, 22.076], [7.601, 8.952, 21.987], [7.345, 10.193, 24.158], [3.518, 4.871, 19.999], [9.882, 5.07, 25.535], [2.93, 5.105, 17.989], [5.362, 8.248, 23.376], [7.379, 6.727, 23.15], [7.101, 0.502, 19.077], [3.908, 6.623, 24.875], [4.274, 10.38, 24.061], [7.703, 8.236, 14.223], [0.18, 8.443, 21.676], [6.717, 6.824, 18.515], [5.235, 9.018, 20.982], [4.474, 1.098, 21.72], [0.654, 10.129, 25.088], [5.594, 5.064, 15.709], [8.201, 8.404, 18.738], [9.0, 2.352, 15.632], [7.357, 10.019, 16.703], [3.238, 7.404, 12.339], [9.96, 6.578, 20.199], [8.321, 9.3, 13.034], [1.802, 6.452, 12.44], [9.232, 1.953, 13.822], [5.58, 5.275, 17.462], [1.499, 0.365, 16.564], [9.705, 10.148, 20.02], [0.74, 1.62, 15.639], [4.379, 3.686, 15.208], [9.695, 6.41, 14.953], [2.424, 3.11, 19.924], [4.635, 6.582, 11.732], [5.262, 6.724, 15.24], [8.131, 5.28, 18.392], [9.122, 5.865, 16.421], [2.276, 1.079, 17.974], [2.763, 8.128, 17.893], [2.014, 6.558, 17.446], [3.468, 8.081, 13.905], [5.848, 0.036, 17.92], [7.288, 4.928, 15.382], [2.613, 10.057, 15.45], [0.088, 6.362, 17.467], [8.164, 8.511, 11.473], [4.34, 10.293, 19.017]]}, "structure_after_r2SCAN": {"cell_angstrom": [10.5, 10.5, 31.0], "elements": "O O Si Si Si O O O Si O O Si O O Si O Si O Si Si O O O O O Si O Si O O O O Si O Si Si O O Si O O O O Si O O O O O O Si O O Si O O O O O O Si O Si O Si Si O O O Si Si O O O O O O O Hf O O Hf O Hf O Hf Hf O Hf O Hf Hf O O Hf O O O Hf O O O O O O Hf O O Hf O O Hf O O Hf O Hf O Hf O Hf Hf Hf O Hf O Hf O O O Hf O O O O O O O O O Hf O O Hf Mo O Mo O Ge O Ge O O O Mo O O O O O O O O Mo O O Mo O Mo O O O O O", "tags": "111000111001100110111010000111100000001000100111101011110011111010111000221111211121221112211211222122211221112111112111122122111212121122111112111111111111111111111111111111", "positions_angstrom": [[2.612, 10.293, 13.045], [10.322, 1.38, 9.209], [0.687, 5.756, 11.369], [5.177, 0.056, 7.101], [10.236, 8.836, 7.486], [8.065, 0.122, 8.8], [2.952, 3.224, 12.788], [1.362, -0.028, 10.659], [5.867, 0.46, 12.608], [1.141, 4.42, 7.88], [4.697, 5.555, 5.92], [1.584, 2.922, 11.938], [9.433, 3.654, 16.206], [2.021, 5.082, 5.515], [1.091, 3.98, 6.314], [2.888, 8.442, 11.1], [2.706, 10.006, 11.444], [6.965, 6.523, 7.063], [9.437, 0.084, 9.683], [4.704, 3.973, 9.436], [1.155, 6.123, 9.843], [5.476, 10.496, 8.664], [8.074, 6.766, 9.484], [4.266, 1.364, 6.701], [8.49, 2.088, 7.071], [3.159, 6.142, 6.046], [2.283, 10.496, 5.73], [5.077, 0.929, 9.902], [0.609, 4.186, 11.75], [1.969, 2.497, 10.43], [5.507, 4.218, 10.802], [9.384, 10.019, 6.69], [2.674, 8.983, 6.244], [4.204, 9.258, 6.821], [2.622, 1.268, 6.714], [8.585, 3.684, 6.727], [8.774, 4.814, 7.907], [2.877, 6.382, 7.633], [1.374, 1.239, 9.629], [6.706, 0.15, 6.494], [2.934, 7.616, 5.362], [1.292, 8.655, 7.075], [9.884, 9.823, 13.403], [8.154, 0.487, 7.222], [1.854, 2.555, 6.135], [9.209, 0.459, 11.273], [3.239, 4.639, 9.489], [7.284, 0.097, 13.284], [5.382, 4.421, 13.28], [9.471, 7.399, 7.294], [4.373, 3.124, 13.545], [7.084, 4.106, 6.136], [7.189, 5.919, 11.882], [9.907, 0.826, 12.731], [6.193, 0.887, 11.069], [3.767, 0.411, 10.653], [10.009, 3.853, 5.881], [5.543, 4.683, 8.284], [4.918, 9.679, 12.833], [9.724, 6.373, 11.557], [8.264, 6.848, 11.083], [7.191, 2.065, 15.648], [3.692, 9.506, 14.094], [2.164, 1.002, 8.273], [5.704, 5.321, 11.934], [2.068, 5.464, 8.696], [0.746, 1.714, 12.594], [4.737, 2.379, 9.286], [5.144, 1.754, 13.304], [8.352, 6.4, 7.926], [6.032, 5.204, 6.81], [10.206, 9.215, 9.067], [9.118, 2.655, 23.99], [1.613, 9.515, 23.371], [9.753, 1.105, 22.107], [4.77, 3.228, 20.693], [5.505, 8.033, 17.647], [4.664, 6.136, 19.839], [3.055, 7.916, 23.82], [1.97, 6.182, 19.828], [7.401, 3.823, 21.872], [6.249, 8.225, 15.633], [9.697, 7.999, 25.634], [5.623, 3.032, 22.493], [1.643, 0.92, 25.296], [2.824, 0.879, 23.633], [0.332, 9.915, 21.694], [4.746, 5.066, 22.712], [3.29, 7.958, 19.937], [3.872, 2.697, 23.786], [8.43, 0.736, 23.785], [0.554, 2.728, 21.444], [2.806, 7.397, 21.877], [6.554, 4.071, 24.53], [5.656, 9.753, 22.65], [5.118, 1.11, 17.358], [9.509, 6.349, 23.749], [6.956, 7.062, 25.561], [5.68, 5.935, 24.609], [1.757, 1.012, 21.798], [9.624, 9.49, 23.495], [1.248, 2.871, 23.496], [1.724, 7.967, 25.45], [6.592, 1.231, 22.858], [1.968, 9.513, 20.334], [0.37, 6.242, 25.21], [1.467, 6.131, 23.511], [9.814, 2.944, 19.915], [5.658, 6.665, 21.666], [2.168, 4.413, 21.716], [1.636, 4.346, 25.519], [3.019, 0.761, 20.127], [7.613, 6.748, 16.624], [2.078, 6.005, 15.785], [8.705, 7.794, 20.615], [9.024, 1.1, 17.254], [8.463, 4.559, 23.751], [7.201, 6.244, 20.432], [8.59, 4.399, 20.263], [4.885, 9.579, 15.269], [0.844, 6.116, 21.516], [2.767, 4.492, 23.81], [0.255, 2.704, 25.19], [0.008, 9.363, 17.16], [8.126, 7.858, 24.156], [9.639, 0.738, 25.478], [8.753, 9.81, 18.182], [9.991, 4.434, 22.068], [7.395, 8.438, 21.992], [7.123, 9.652, 24.154], [3.278, 4.363, 19.99], [9.66, 4.529, 25.531], [2.737, 4.612, 17.979], [5.14, 7.707, 23.372], [7.153, 6.198, 23.142], [6.932, 0.087, 19.15], [3.685, 6.082, 24.871], [4.051, 9.839, 24.058], [7.69, 8.079, 14.295], [-0.021, 7.921, 21.676], [6.534, 6.432, 18.496], [5.028, 8.49, 20.989], [4.264, 0.593, 21.751], [0.431, 9.588, 25.084], [5.501, 4.797, 15.64], [8.018, 7.982, 18.744], [8.862, 2.008, 15.705], [7.185, 9.68, 16.764], [3.176, 7.267, 12.338], [9.732, 6.064, 20.21], [8.266, 9.148, 13.09], [1.763, 6.291, 12.435], [9.154, 1.769, 13.873], [5.402, 4.975, 17.384], [1.332, -0.01, 16.592], [9.519, 9.664, 20.05], [0.563, 1.282, 15.722], [4.278, 3.444, 15.163], [9.566, 6.02, 14.952], [2.173, 2.613, 19.928], [4.616, 6.476, 11.804], [5.198, 6.453, 15.129], [7.934, 4.888, 18.354], [8.957, 5.51, 16.417], [2.125, 0.643, 18.017], [2.612, 7.645, 17.895], [1.848, 6.086, 17.445], [3.357, 7.912, 13.918], [5.67, -0.35, 17.986], [7.206, 4.587, 15.379], [2.492, 9.79, 15.454], [-0.073, 5.981, 17.486], [8.086, 8.404, 11.519], [4.172, 9.814, 19.055]]}, "run_times": ["melt and quench of 2 cells with the learned potential PET-MAD, 64 runs (174 atoms): 3,781 to 7,024 s each on 4 vCPUs (AMD EPYC, Intel Xeon).", "r²SCAN relaxation, 128 runs (174 atoms): 132 to 1,080 s each on 16 vCPUs (AMD EPYC, Intel Xeon).", "HSE06 single point, 3 runs (174 atoms): 662 to 1,084 s each on 16 vCPUs (AMD EPYC, Intel Xeon)."]}